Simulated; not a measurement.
{"formula": "MgSb4Se7", "space_group": "C2/m", "property": "lattice thermal conductivity", "of": {"temperature_K": 300}, "method": {"name": "harmonic phonons by finite displacements in r²SCAN+rVV10", "program": "Our DFT code for the forces and phonopy 4.13 for the interpolation, with our own scripts for the force constants and sums", "known_error": "In our tests of r²SCAN, 11 of 136 crystals with a measured structure had an imaginary mode, and in 7 crystals whose lowest mode was at 20i to 73i cm⁻¹, VASP's lay within 9 cm⁻¹ of it."}, "notes": ["The values leave out spin–orbit coupling.", "The remaining notes are on the crystal's structure and ground state.", "Without spin–orbit coupling, a narrow gap in r²SCAN+rVV10 of a compound of Sb, Te, Hg or Tl can be too wide as well as too narrow.", "With spin–orbit coupling a gap in r²SCAN+rVV10 is usually too narrow, so it needn't be nearer the real one than the gap without."], "caution": "Some of these results are doubtful; see the notes after them.", "structure": {"cell": {"a": 13.326, "b": 4.019, "c": 12.478, "beta": 105.13}, "sites": [["Mg", "2a", 0, 0, 0], ["Sb", "4i", 0.1251, 0, 0.4384], ["Sb", "4i", 0.3304, 0, 0.155], ["Se", "2d", 0, 0.5, 0.5], ["Se", "4i", 0.0262, 0, 0.7974], ["Se", "4i", 0.2599, 0, 0.6401], ["Se", "4i", 0.3503, 0, 0.9516]], "relaxed_in": "r²SCAN+rVV10", "starting_structure": "a calculated one, made by putting other elements into a structure from the Materials Project or the Crystallography Open Database and relaxing it with the learned potential PET-OMat"}, "values": {"conductivity_W_per_m_K": null}, "ground_state": {"method": "r²SCAN+rVV10", "program": "our DFT code", "energy_above_hull_meV_per_atom": 13, "magnetic_order": "none"}, "notes_on_the_results": {"notes": ["No conductivity was calculated, since the Boltzmann equation needs every phonon to be real.", "There are imaginary modes at 6 of the 6 wavevectors that were calculated. The lowest calculated mode is 40i cm⁻¹ at Γ. It has 53% of its kinetic energy on Se and 47% on Sb, and moves the atoms mostly along b. Se moves furthest. So the crystal would distort at 0 K, unless zero-point motion prevents it. Heat can make such a structure stable, which harmonic phonons can't show."]}, "run_times": {"this_property": ["Our DFT code, r²SCAN+rVV10 single point, 109 runs: from 16 s (12 atoms, 200 k-points) to 80 s (24 atoms, 100 k-points) on 16 vCPUs, summing to 94 min.", "Our DFT code, r²SCAN DFPT permittivity and Born charges with their ground state (12 atoms, 120 k-points, further k-points of its own for the field's response): 2.8 min on 16 vCPUs (AMD EPYC).", "phonopy, phonon spectrum and thermal properties from given force constants (12 atoms): 4 s on 4 vCPUs (AMD EPYC).", "phonopy, phonon density of states from given force constants (12 atoms): 2 s on 4 vCPUs (AMD EPYC).", "Together these used 26 vCPU-hours."]}}